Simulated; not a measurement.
{"formula": "LiCd2InS4", "space_group": "I-42m", "property": "refractive index and optical absorption", "method": {"name": "r²SCAN by independent particles, moved to HSE06's gap, without excitons, local fields, phonons or spin–orbit coupling", "program": "dft", "known_error": "In our tests on 54 crystals with direct gaps over 1.2 eV, it missed the refractive index measured below the gap by 3% on average, while Abbe numbers were about a quarter too high, and absorption near the edge was often only half the measured."}, "notes": ["The onsets share the error of HSE06's gap. In our tests on 150 semiconductors to which it gave 1 to 4 eV, HSE06 missed the measured gap by 0.3 eV on average, and was up to about 1 eV too narrow in ionic ones.", "The remaining notes are on the crystal's structure and ground state.", "The gap in r²SCAN is typically 20 to 30% too narrow, by our tests."], "structure": {"cell": {"a": 5.801, "c": 11.467}, "sites": [["Li", "2a", 0, 0, 0], ["Cd", "4d", 0, 0.5, 0.25], ["In", "2b", 0, 0, 0.5], ["S", "8i", 0.2481, 0.2481, 0.1191]], "relaxed_in": "r²SCAN", "starting_structure": "a calculated one from the Alexandria database"}, "values": {"refractive_index_at_long_wavelengths": 2.22, "electronic_permittivity": 4.93, "refractive_index_at_589_nm": 2.35, "refractive_index_at_589_nm_by_polarisation": {"across c": 2.34, "along c": 2.35}, "birefringence_at_long_wavelengths": 0.005, "birefringence_at_589_nm": 0.006, "abbe_number": null, "onset_of_direct_absorption_at_1_per_μm_eV": 2.73, "onset_above_band_gap_eV": 0.02, "onset_of_direct_absorption_at_10_per_μm_eV": 3.67, "direct_absorption_at_589_nm_per_μm": 0, "efficiency_of_an_ideal_solar_cell_0.5_μm_thick_by_direct_absorption_percent": 8.1}, "ground_state": {"method": "r²SCAN", "program": "dft", "energy_above_hull_meV_per_atom": 2, "magnetic_order": "none"}, "notes_on_the_results": {"notes": ["Every transition is moved up by 0.56 eV, which makes the least direct gap 2.71 eV, as in HSE06. That is also its band gap.", "The transition across r²SCAN's least direct gap, at Γ, is allowed: its Kane energy 2|p|²/m is 5.30 eV, as a mean over polarisations (8.0 across c and 0.00 along c). That is summed over the 2 transitions within about 0.03 eV of the lowest. Another strong transition lies only 0.04 eV higher, and isn't counted.", "The polarisations' onsets lie close together: their spread, from where one reaches 1 per μm to where all do, is 0.03 eV.", "Up to 10 eV, the mean ε₂, smoothed by 0.1 eV, has peaks of 5.3 at 5.4 eV, 7.5 at 6.4 eV and 7.2 at 8.5 eV.", "The mean index rises by 0.1308 from 656 to 486 nm, for an Abbe number of 10.3, which doesn't count, since the crystal absorbs at or near those wavelengths.", "Sunlight (AM1.5G) offers 3.9 mA/cm² above the band gap of 2.71 eV, of which a film 500 nm thick on a mirror, with no reflection at its front, absorbs 3.7. With only the radiative loss of a perfect absorber with that gap, a film's efficiency would be 8.1%."]}, "run_times": {"this_property": ["HSE06 single point with band energies (8 atoms, 75 k-points, bands at 1 k-point): 19 s on 16 vCPUs (Intel Xeon).", "r²SCAN single point with independent-particle optics (8 atoms, 5×5×5 k-mesh, 76 bands, k·p interpolation between the k-points): 29 s on 4 vCPUs (Intel Xeon).", "r²SCAN single point with independent-particle optics (8 atoms, 5×5×5 k-mesh, 1 k-point for the optics, 15 empty bands): 10 s on 4 vCPUs (Intel Xeon).", "Together these used 7.7 vCPU-minutes."]}}